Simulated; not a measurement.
{"formula": "CoNi3", "space_group": "P6_3/mmc", "property": "optical response and colour of a metal", "method": {"name": "r²SCAN", "program": "dft", "known_error": "In our tests on 21 metals, its reflectance near 633 nm missed the measured one by 4 percentage points in the median, but by 19 to 28 in copper, TiN and AuAl₂, and in an earlier test by 38 in VN."}, "notes": ["The spectrum is that of independent particles, without local fields or spin–orbit coupling. The free electrons' damping isn't calculated, but taken as 0.1 eV. The transitions between bands are smeared by 0.1 eV, and their lifetimes, which would smooth peaks and dips, are left out.", "A reflectance is a flat surface's at normal incidence, and the colour is that of its mirror reflection in daylight. They and ε are means over polarisations. The film is free-standing and has that mean ε, and the sunlight is AM1.5G. The sphere is far smaller than the wavelength, and a value for a range is a mean over photon energy.", "These are the figures of the magnetic order that is given, and can change much with that order. The plasma energy and colour can be far off if the moments are false.", "The lowest plasmon is taken as the first energy at which ε₁ rises through zero with an ε₂ under 2, or under 5 if that zero is sharp.", "The remaining notes are on the crystal's structure and ground state.", "r²SCAN puts the magnetic metals Cr, Fe and Co too low in energy beside many of their compounds, so one that has been made can seem unstable, most of all where that element is among its competing phases.", "r²SCAN can give a metal moments that are too large, or that the real one lacks, and can choose the wrong order."], "values": {"unscreened_plasma_energy_of_free_electrons_eV": 6.69, "least_unscreened_plasma_energy_over_polarisations_eV": 6.55, "polarisation_of_plasmon_and_onset": "none, as they are those of the mean ε", "lowest_plasmon_eV": null, "interband_onset_eV": null, "reflectance_percent": {"450 nm": 68, "550 nm": 72, "633 nm": 71, "650 nm": 71}, "permittivity_at_633_nm": {"ε1": -17, "ε2": 28}, "interband_ε2": {"0.5 eV": 51, "0.75 eV": 31, "1 eV": 41, "1.25 eV": 36, "1.5 eV": 38, "2 eV": 26, "3 eV": 11, "5 eV": 3.8}, "plasmonic_quality_−ε1/ε2_at_633_nm": 0.6, "colour_CIELAB": {"L*": 88, "a*": -2, "b*": 3, "C*": 3}, "sunlight_absorbed_by_an_opaque_piece_percent": 27, "daylight_through_a_10_nm_film_percent": 16, "width_of_hyperbolic_range_eV": 0.0, "absorption_of_a_small_sphere_in_water_um2_per_um3": {"400 to 700 nm": 13, "700 to 1350 nm": 3.3}, "mean_interband_ε2_from_800_to_2500_nm": 37}, "structure": {"cell": {"a": 4.922, "c": 4.039}, "sites": [["Co", "2c", "1/3", "2/3", 0.25], ["Ni", "6h", 0.8331, 0.6662, 0.25]], "relaxed_in": "r²SCAN", "starting_structure": "a calculated one from the Alexandria database"}, "ground_state": {"method": "r²SCAN", "program": "dft", "energy_above_hull_meV_per_atom": 37, "magnetic_order": "ferromagnetic"}, "notes_on_the_results": {"notes": ["The free electrons' plasma energy is 6.69 eV (6.8 across c and 6.5 along c). The mean ε₁ first rises through zero at 5.85 eV, but with an ε₂ of 4.3 that is too damped to count as a plasmon. With such a loss a zero counts only if its width is under a fifth of its energy, and this one's width is 2.39 eV. The mean ε has no plasmon up to 24 eV.", "Up to 8 eV, the mean ε₂ of the transitions between bands has a local peak of 7.8 at 6.4 eV. It is already over 1 at 0.3 eV, the lowest energy that is looked at, so no onset is given.", "Between 0.5 and 5 eV, a small sphere of it in water absorbs with its most prominent peak at 4.96 eV, where its cross-section for each volume is 128 μm² per μm³ and ε is −2.3 + 3.8i for the polarisation that absorbs most. The sphere's plasmon needs ε₁ near −3.5 and a small ε₂.", "From 5.80 eV to 5.87 eV, ε₁ is negative for one polarisation and positive for another. But to count as hyperbolic it has to be larger in size than ε₂ in both, and no such range is 0.05 eV wide. Within that stretch it comes nearest at 5.84 eV, where ε is −0.14 + 4.3i across c and 0.13 + 4.3i along c.", "The remaining notes are on the crystal's structure and ground state.", "Another structure of this formula, one built by analogy with a form of CoPt₃, in space group R-3m, lies 21 meV per atom below the crystal."]}, "run_times": {"this_property": ["r²SCAN single point with independent-particle optics (8 atoms, 1,200 k-points, 147 bands, k·p interpolation between the k-points, spin-polarised): 4.0 min on 4 vCPUs (AMD EPYC)."]}}